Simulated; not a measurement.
{"formula": "SrCa2Cu2", "space_group": "P4/mbm", "property": "plasma frequency and Fermi velocity", "method": {"name": "r²SCAN", "program": "The DFT code and BoltzTraP2 26.3.1", "known_error": "In our tests on 28 metals, its plasma frequencies missed the measured ones by 13% in the median and were mostly too high, most of all in the magnets Fe and FeSn, at 1.7 and 2.6 times the measured."}, "notes": ["BoltzTraP2 interpolated the bands from 1260 irreducible k-points. The sums over the Fermi surface are at 300 K, without spin–orbit coupling. The plasma frequency is Drude's, unscreened. All electrons are taken to have one mean free path λ, which isn't calculated. Correlations that make electrons heavier are left out."], "caution": "The crystal's structure or ground state is in some doubt; see the notes after the results.", "structure": {"cell": {"a": 7.907, "c": 4.474}, "sites": [["Sr", "2a", 0, 0, 0], ["Ca", "4h", 0.1621, 0.6621, 0.5], ["Cu", "4g", 0.3919, 0.8919, 0]], "relaxed_in": "r²SCAN", "starting_structure": "a calculated one from the Alexandria database"}, "values": {"plasma_frequency_eV": 2.87, "rms_fermi_velocity_1e5_m_per_s": 3.04, "resistivity_times_mean_free_path_1e-16_ohm_m2": 21.3, "lowest_plasma_frequency_eV": 2.67, "highest_plasma_frequency_eV": 3.23, "resistivity_times_mean_free_path_along_best_axis_1e-16_ohm_m2": 18.9, "resistivity_times_mean_free_path_along_worst_axis_1e-16_ohm_m2": 22.7}, "ground_state": {"method": "r²SCAN", "program": "dft", "energy_above_hull_meV_per_atom": 85, "magnetic_order": "none"}, "notes_on_the_results": {"notes": ["The plasma frequency is 2.67 eV in the ab plane and 3.23 along c, with a root mean square of 2.87. On their own k-mesh, these sums have 0.95 states per eV and atom at the Fermi level.", "The resistivity times λ is 22.7 × 10⁻¹⁶ Ω m² in the ab plane and 18.9 along c, with a harmonic mean of 21.3.", "The remaining notes are on the crystal's structure and ground state.", "Another structure of this formula, one from Alexandria in space group Cmc2_1, lies 65 meV per atom below the crystal."]}, "run_times": {"this_property": ["r²SCAN single point with band energies (10 atoms, 160 k-points, bands at 40 k-points): 10 s on 4 vCPUs (AMD EPYC).", "r²SCAN single point with band energies, 9 runs (10 atoms, 160 k-points): from 14 s (bands at 210 k-points) to 33 s (bands at 630 k-points) on 16 vCPUs (Intel Xeon), summing to 3.9 min.", "BoltzTraP2, band interpolation and Boltzmann transport, 5 runs (10 atoms): from 2 s (8 bands, 40 irreducible k-points) to 11 s (8 bands, 1,260 irreducible k-points) on 4 vCPUs (AMD EPYC), summing to 25 s.", "Together these used 65 vCPU-minutes."]}}